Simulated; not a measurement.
{"step": "AlH* → Al* + H*", "face": "η₂-CuAl(001)", "about": "Part of a network of reactions for the thermal atomic layer deposition of CuAl on itself. The slab was cut from the crystal at rev-vdW-DF2's lattice (a = 12.064, b = 4.085, c = 6.914 Å), and is 11.3 Å thick, with its lowest 70% of atoms held and Al and Cu outermost. That cell is monoclinic, with β = 124.9°. In rev-vdW-DF2 it had the lowest surface energy of 43 endings of 6 low-index faces that aren't polar, each in its smallest cell, at chemical potentials midway between those of the film's equilibria with its two neighbouring solids. In rev-vdW-DF2's tests of this slab with Cl, CO and an adatom, a finer k-mesh than the energies' moved an energy of adsorption by up to 0.02 eV (1.6%), a wider cell (where the site was the same) by 0.01 eV (1.1%), and more held layers by 0.05 eV (3.6%), where the percentages are of those energies' mean size. The film is taken to be this form of the crystal, though it may grow in another, or be amorphous.", "method": "Plane-wave PAW DFT in our DFT code. rev-vdW-DF2 made the structures and vibrations, from starts that learned potentials proposed, and r²SCAN+rVV10, optB88-vdW and RPBE are single points on those structures. optB88-vdW is close kin to rev-vdW-DF2, so their agreement shows little, and RPBE has no dispersion, so it binds large fragments too weakly. A star marks what is adsorbed. Each fragment is alone in its cell on a clean face, where a film that grows is crowded and rough. Energies are electronic, with no zero-point energy unless they say so. The slab is Al60Cu55, with its lowest 80 atoms held, in a cell of 1.23 nm² by 27.5 Å, with a dipole correction. Its k-mesh is 2×2 shifted for structures and 3×3 shifted for energies, which are extrapolated from a Gaussian smearing of 0.2 eV. Each energy had a search for lower electronic states. rev-vdW-DF2's also tested for a magnet, and the other methods have spin only where it found one. Wavenumbers are with the slab held still, so by the reduced mass the stretch of a bond to one of its atoms is too low, by up to about half where that atom is much the lighter. Reactants and products are each at their lowest found, and apart, from runs that aren't among those timed here. Atoms count as bonded within 1.22 times the sum of their covalent radii plus 0.1 Å, and hollows of different stacking aren't told apart.", "search": "The learned potential PET-MAD began 18 scans and 40 guesses with the bonds half made, and refined the lowest, which it also tried at 24 other places. Another learned potential climbed from 32 copies of the lowest tops. DFT tried 4 of the lowest paths, and a lower one may exist. Moves between sites and conformers are taken to be faster than the step. One calculator jumped between all these structures, which is the likely cause of any warning on its trajectory's energy.", "known_errors": ["Against 15 barriers of small molecules on Ru, Rh, Ir and NiAl, derived from measurements (three are those of functionals that match molecular beams, one of them RPBE), the mean absolute error was 0.41 eV (46% of the mean size) in rev-vdW-DF2, 0.50 (55%) in r²SCAN+rVV10, 0.35 (39%) in optB88-vdW and 0.16 (18%) in RPBE. On average rev-vdW-DF2 put the 7 from the gas 0.56 eV (77%) too low, the 5 splittings on the surface 0.29 eV (31%) too low and the 3 recombinations 0.28 eV (22%) too high. In rev-vdW-DF2, 29 differences between them of over 0.2 eV (0.87 on average) were 58% off, and 86% had the right sign. So rev-vdW-DF2 missed our pass mark (0.2 eV and 25%, with differences under 50% off and 85% right in sign). RPBE met it. Trends between faces are barely tested. No measured case had a halogen, a precursor or a large ligand, or was on Mo or a silicide.", "In all 26 whole reactions that were checked against tabulated enthalpies (of metal halides, carbonyls and RuO₄), all four methods put the way from the gaseous precursor to the film too far uphill, by a mean 1.6 to 1.9 eV a molecule (47% to 57% of the mean size). Their spread doesn't show this error, and how it's shared among the steps is unknown.", "A random 162 steps were searched again on PET-MAD alone, about three times as hard and from another seed. In rev-vdW-DF2 its top was over 0.1 eV lower (about 14% of a typical barrier) in 24, and that much higher in 11. Only 10 of the lower ones were converged saddles that lead to the products, and those were at most 0.5 eV lower.", "As a test of the program alone, VASP made r²SCAN+rVV10 single points on the same structures for 1099 steps of smaller fragments without spin. Its barriers differed from our DFT code's by a mean 0.004 eV (0.6% of their mean size), and by at most 0.03."], "outcome": "The top is a saddle that was converged on DFT's forces, with a negative curvature along its mode. DFT relaxations from its two sides gave the structures before and after it. Those could stop at 0.05 eV/Å, so either may be a shelf and no true minimum.", "top_above_the_reactants_eV": {"rev-vdW-DF2": 0.59, "r²SCAN+rVV10": 0.78, "optB88-vdW": 0.53, "RPBE": 0.63, "range": "0.25 eV, 40% of their mean size (0.25 eV without RPBE)"}, "reaction_energy_eV": {"rev-vdW-DF2": 0.19, "r²SCAN+rVV10": 0.3, "optB88-vdW": 0.14, "RPBE": 0.15, "range": "0.16 eV, 82% of their mean size (0.16 eV without RPBE)", "signs": "agree"}, "rates": {"about": "By transition-state theory, at kT/h over the highest in free energy of the top and the two sides, with no tunnelling, diffusion or count of equivalent paths. Where two fragments meet, a constant is per site, and is to be multiplied by both coverages. The adsorbate's atoms vibrate harmonically on a rigid slab, with imaginary modes and those under 50 cm⁻¹ raised to that, which understates the entropy of what is loosely bound.", "°C": [200, 300, 400], "forward": {"rev-vdW-DF2_zero_point_change_to_the_top_eV": -0.03, "rev-vdW-DF2_prefactor_over_the_top_at_300_°C_per_s": "5.7e+12", "log10_rate_constant_per_s": {"rev-vdW-DF2": [6.7, 7.8, 8.6], "r²SCAN+rVV10": [4.7, 6.2, 7.2], "optB88-vdW": [7.4, 8.3, 9.0], "RPBE": [6.3, 7.5, 8.3], "range": [2.7, 2.1, 1.8], "range_without_RPBE": [2.7, 2.1, 1.8]}}, "backward": {"rev-vdW-DF2_zero_point_change_to_the_top_eV": -0.02, "rev-vdW-DF2_prefactor_over_the_top_at_300_°C_per_s": "4.4e+12", "log10_rate_constant_per_s": {"rev-vdW-DF2": [8.5, 9.2, 9.8], "r²SCAN+rVV10": [7.6, 8.5, 9.2], "optB88-vdW": [8.6, 9.3, 9.8], "RPBE": [7.7, 8.6, 9.2], "range": [1.0, 0.8, 0.6], "range_without_RPBE": [1.0, 0.8, 0.6]}}}, "in_rev-vdW-DF2": {"apart": {"AlH*": "Al to 3 Al and 2 Cu; H to 1 Al", "Al*": "Al to 3 Al and 2 Cu", "H*": "H to 1 Al"}, "along_the_path": {"before": {"eV_against_the_top_on_the_structures_mesh": -0.62, "parting_Al1–H2_Å": 1.76, "bonded": "Al to 3 Al and 2 Cu; H to 1 Al"}, "top": {"eV_against_the_top_on_the_structures_mesh": 0.0, "parting_Al1–H2_Å": 3.2, "bonded": "Al to 2 Al; H to 1 Al"}, "after": {"eV_against_the_top_on_the_structures_mesh": -0.37, "parting_Al1–H2_Å": 4.38, "bonded": "Al to 3 Al and 2 Cu; H to 1 Al"}}, "at_the_top": {"bonds_to_the_slab_Å": {"Al1–Al(s)": [2.53, 2.56], "H2–Al(s)": [1.62]}, "bader_charge_e": "not given, as its basins were doubtful", "work_function_eV": {"clean": 4.09, "with_it": 4.36}, "largest_move_of_a_slab_atom_Å": 0.53, "wavenumbers_cm-1": "81i 186 263 393 467 1697", "structure_Å": "Al1 0.00 0.00 1.66; H2 3.12 -0.72 1.80; Al(s) 0.01 1.98 0.03; Al(s) 0.26 -1.98 0.11; Al(s) 3.47 -0.31 0.28"}}, "run_times": ["a search for a fragment's poses with the learned potential PET-MAD (117 atoms): 165 s on 16 vCPUs (AMD EPYC).", "a search for a step's saddles with the learned potential PET-MAD (117 atoms): 649 s on 16 vCPUs (AMD EPYC).", "rev-vdW-DF2 search for a saddle and its ends in our DFT code, with the learned potential PET-MAD choosing the steps, 2 runs (117 atoms): 793 to 1,878 s each on 16 vCPUs (Intel Xeon).", "rev-vdW-DF2 relaxation of a slab in our DFT code (115 atoms): 109 s on 16 vCPUs (Intel Xeon).", "rev-vdW-DF2 single point on a slab in our DFT code, with a search for lower electronic states, 3 runs (115 to 117 atoms): 61 to 696 s each on 16 vCPUs (Intel Xeon).", "r²SCAN+rVV10 single point on a slab in our DFT code, with a search for lower electronic states, 2 runs (115 to 117 atoms): 171 to 212 s each on 16 vCPUs (AMD EPYC).", "optB88-vdW single point on a slab in our DFT code, with a search for lower electronic states, 2 runs (115 to 117 atoms): 144 to 266 s each on 16 vCPUs (Intel Xeon).", "RPBE single point on a slab in our DFT code, with a search for lower electronic states, 2 runs (115 to 117 atoms): 43 to 65 s each on 16 vCPUs (AMD EPYC).", "searches for saddles and their ends with a learned potential, and not DFT (117 atoms): 5 s on one shared H100.", "rev-vdW-DF2 force constants of an adsorbate by finite differences in our DFT code (117 atoms): 425 s on 16 vCPUs (Intel Xeon)."]}